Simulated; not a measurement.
{"title": "Selective deposition: the packing of a layer of Si(nBu)(OH)₃ [butyltrihydroxysilane] on bare Mo(110)", "series": [{"series": "Selective deposition: a layer of Si(nBu)(OH)₃ [butyltrihydroxysilane] on each surface", "what_changes": "the surface"}, {"series": "Selective deposition: a layer of each inhibitor on bare Mo(110)", "what_changes": "the inhibitor"}], "layer": "a layer of SiC₄H₁₁O₃ from Si(nBu)(OH)₃, held by O–Mo bonds", "equation": "Si(nBu)(OH)₃ → SiC₄H₁₁O₃* + ½ H₂", "notation": "A star marks what is bound to the surface.", "method": {"slab": "The slab was cut from the bulk crystal, with 4 atomic layers. The lowest 2 are held at the bulk's places. Its pattern was then repeated in a wider cell. For this record DFT relaxed all but the 44 held atoms of the slab's 88 (Mo₈₈), in a periodic cell of 12.96 by 13.34 Å at 117° (1.54 nm²) that is 27.5 Å high.", "dft": "Plane-wave PAW DFT, with a cutoff of 540 eV (around which the plane waves fade out), a 2×2 mesh of k-points shifted from Γ by 0.5 and 0.5 of a step, Gaussian smearing of 0.2 eV and a dipole correction. Each gas is one molecule in a box, at the same cutoff. Structures were converged on r²SCAN+rVV10's own forces, nearly always to 0.04 eV/Å, and to 0.1 unless a doubt says otherwise, by our optimiser, in which a learned potential only chooses the next point. Each energy is then a single point with a search for lower electronic states, magnetic ones included. The values in optB88-vdW, rev-vdW-DF2 and RPBE are such single points on r²SCAN+rVV10's structures, and not those methods' own minima or saddles. RPBE has no dispersion term, so can put a state that dispersion binds, as it does a large adsorbed molecule, far too high.", "form": "Its form is the product of a first reaction on the clean face: scission of its O–H bond. Our rule on r²SCAN+rVV10's rates picked it as the likeliest to last, of the forms that were calculated. The hydrogen that it leaves on the face is taken to go as H₂, with no barrier calculated. The fragment may well go on to lose more, which this layer leaves out.", "search": "Molecules were added one at a time, from 885 starts in all, which the potential PET-MAD (PET-MAD-S 1.6, learned from r²SCAN without spin), with D3(BJ) added, relaxed and ranked. The molecules could change their sites, and evenly spaced starts were tried too. The best were also annealed from 450 K with a second learned potential. At each listed coverage DFT took a few steps from the best few of each search, and relaxed the lowest. A lower packing may exist."}, "known_errors": ["This method's transition states missed our check against measurements: r²SCAN+rVV10 put 18 of 19, mostly of small molecules on silicon and metals, lower against the gas than experiments do, and was off by 0.38 eV on average (76% of their mean size, or 3.7 decades in a rate at 250 °C), and rev-vdW-DF2 by 0.30 eV (59%). A second check judged r²SCAN+rVV10's mean errors by pass marks that we fixed beforehand. Its measurements are mostly of small molecules, and its desorptions mostly of weakly bound ones, near 200 K. The 55 free-energy barriers to desorption from metals were 22% off, mostly too high, which passes, but is no better than guessing one value for all (rev-vdW-DF2 was 30% off, mostly too low, and misses). Without Au and Ag r²SCAN+rVV10's error is 32%, which would miss. The 31 on bare oxides and graphite were 18% off, which passes (rev-vdW-DF2 was 29% off, and misses). The 20 prefactors of desorption were 1.5 decades off, mostly too high, which only just passes, but is no better than guessing one value for all. The 16 free-energy barriers to a first reaction on metals were 26% off, mostly too low, which misses (rev-vdW-DF2 was 26% off, mostly too low, and misses). The 14 free-energy barriers to a layer's decomposition on metals were 51% off, mostly too high, which misses, and is no better than guessing one value for all (rev-vdW-DF2 was 50% off, and misses). The worst was four times too high, in a perfect layer that left its fragments no free site, and 3 more layers gave no value. The 10 chances that a precursor reacts at a collision were 4.2 decades off, too high in 8, which misses, and is no better than guessing one value for all (rev-vdW-DF2 was 4.0 decades off, too high in 8, and misses). About half of those references are our estimates from the dose that saturates a face, whereas the calculation is for its best site. The 12 chances that H₂ or CH₄ reacts at a collision with a metal were 1.6 decades off, too high in 12, which passes (rev-vdW-DF2 was 1.0 decades off, too high in 10, and passes). The 43 full layers' densities were 27% off, which misses. On metals the outcome was right for 42 of 43 molecules that react on heating, and 18 of 27 that leave whole, which misses. Another 5 of its slowest cases hadn't ended. No rate was checked for a precursor of Mo, Ru or Hf, on a native oxide, or for any precursor on a layer.", "Of 30 random early layers that were searched again, twice as hard and from another seed, 28 (nine on conductors) were compared in r²SCAN+rVV10, as the other two had since been given another form. The full layer's count changed in 10 (36%), by one molecule in seven and by two in three, so its density is rough. At the same coverage the mean energy of adding moved by 0.05 eV on average (4% of its mean size), either way. The first molecule's moved by over 0.1 eV in five, and by 0.69 eV (32%) at most.", "Every molecule takes one form, that of the first on the clean face, and counts only if it lies about as close to the face as that. Later reactions, such as further bonds to the face or cross-links, are left out, as are the barriers to adding each molecule. The cell holds a whole number of molecules, so the density comes in steps of 0.65 per nm². A real layer has disorder and gaps that so small a cell can't show.", "Energies are electronic ones, extrapolated to no smearing, with no zero-point, thermal or entropy terms and no spin–orbit coupling. They hold for this slab and coverage, and the slab's size wasn't varied for this case.", "These are calculated steps on ideal slabs, and no forecast of whether or where a film grows, even where the methods agree. A rule that we built on such steps called 22 of 50 published cases of selective deposition rightly (44%), where always saying “no selectivity” gets 25."], "doubts": ["Some of these results are doubtful; see the notes after them."], "coverages": {"about": "An energy of adding is the equation's, for each molecule that was added since the row before, and is negative where that is favourable. Heights are those of each molecule's top atom above the clean face's four highest heavy atoms. The hidden share and the widest opening (a circle's diameter) are of the molecules' van der Waals spheres, seen from straight above. The spacing is the mean distance to the nearest molecule's foot. Charges are Bader's, for each molecule's largest fragment. All but the energies are r²SCAN+rVV10's.", "in_order": [{"molecules": 0, "per_nm2": 0.0, "dipole_e_Å": 0.1, "work_function_eV": 4.76}, {"molecules": 1, "per_nm2": 0.7, "bonds_to_the_face": {"O–Mo": {"for_each_molecule": 4.0, "mean_Å": 2.26}}, "heights_Å": [5.1], "spacing_Å": 13.0, "hidden_share": 0.27, "widest_opening_Å": 8.2, "charge_e": -0.76, "dipole_e_Å": 0.67, "work_function_eV": 4.09}, {"molecules": 2, "per_nm2": 1.3, "bonds_to_the_face": {"O–Mo": {"for_each_molecule": 3.5, "mean_Å": 2.25}}, "heights_Å": [5.0, 5.2], "spacing_Å": 4.7, "hidden_share": 0.53, "widest_opening_Å": 6.4, "charge_e": -0.78, "dipole_e_Å": 0.9, "work_function_eV": 3.81}, {"molecules": 3, "per_nm2": 2.0, "bonds_to_the_face": {"O–Mo": {"for_each_molecule": 3.3, "mean_Å": 2.25}}, "heights_Å": [5.1, 5.3, 5.7], "spacing_Å": 4.7, "hidden_share": 0.77, "widest_opening_Å": 3.1, "charge_e": -0.77, "dipole_e_Å": 1.08, "work_function_eV": 3.6}, {"molecules": 4, "per_nm2": 2.6, "bonds_to_the_face": {"O–Mo": {"for_each_molecule": 3.5, "mean_Å": 2.28}}, "heights_Å": [5.3, 5.8, 6.0, 8.3], "spacing_Å": 4.7, "hidden_share": 0.9, "widest_opening_Å": 2.3, "charge_e": -0.75, "dipole_e_Å": 1.56, "work_function_eV": 3.02}, {"molecules": 5, "per_nm2": 3.3, "bonds_to_the_face": {"O–Mo": {"for_each_molecule": 3.2, "mean_Å": 2.26}}, "heights_Å": [5.5, 6.1, 7.7, 7.8, 8.6], "spacing_Å": 4.4, "hidden_share": 0.97, "widest_opening_Å": 0.8, "charge_e": -0.75, "dipole_e_Å": 1.4, "work_function_eV": 3.2}, {"molecules": 6, "per_nm2": 3.9, "bonds_to_the_face": {"O–Mo": {"for_each_molecule": 3.2, "mean_Å": 2.28}}, "heights_Å": [5.9, 8.0, 8.5, 8.7, 8.8, 8.9], "spacing_Å": 4.7, "hidden_share": 0.98, "widest_opening_Å": 0.9, "charge_e": -0.73, "dipole_e_Å": 1.71, "work_function_eV": 2.82}, {"molecules": 7, "per_nm2": 4.6, "bonds_to_the_face": {"O–Mo": {"for_each_molecule": 3.1, "mean_Å": 2.28}}, "formulas_after_protons_moved": {"SiC₄H₁₁O₃": 5, "SiC₄H₁₀O₃": 1, "SiC₄H₁₂O₃": 1}, "heights_Å": [8.3, 8.6, 8.8, 8.8, 8.8, 8.9, 9.0], "spacing_Å": 4.5, "hidden_share": 0.99, "widest_opening_Å": 0.4, "charge_e": -0.72, "dipole_e_Å": 1.75, "work_function_eV": 2.77}, {"molecules": 8, "per_nm2": 5.2, "is": "the full layer", "bonds_to_the_face": {"O–Mo": {"for_each_molecule": 2.6, "mean_Å": 2.24}}, "formulas_after_protons_moved": {"SiC₄H₁₁O₃": 4, "SiC₄H₁₀O₃": 2, "SiC₄H₁₂O₃": 2}, "heights_Å": [8.3, 8.6, 9.0, 9.0, 9.0, 9.1, 9.1, 9.5], "spacing_Å": 3.9, "hidden_share": 1.0, "widest_opening_Å": 0.0, "dipole_e_Å": 1.96, "work_function_eV": 2.52}, {"molecules": 9, "per_nm2": 5.9, "is": "one more than the full layer", "bonds_to_the_face": {"O–Mo": {"for_each_molecule": 2.6, "mean_Å": 2.23}}, "formulas_after_protons_moved": {"SiC₄H₁₂O₃": 2, "SiC₄H₁₁O₃": 5, "SiC₄H₁₀O₃": 2}, "heights_Å": [8.8, 8.9, 9.2, 9.2, 9.3, 9.3, 9.4, 9.8, 9.9], "spacing_Å": 3.6, "hidden_share": 1.0, "widest_opening_Å": 0.0, "dipole_e_Å": 1.46, "work_function_eV": 3.11}]}, "full_layer": {"criterion": "By our own criterion the layer is full once further molecules would each gain over 1.7 eV less than the first, on average. That is, roughly and within bounds of our own, how much more weakly a molecule could bind and still be taken up and stay at 200 °C.", "molecules": 8, "per_nm2": 5.2, "count_by_each_method_among_the_listed_coverages": {"r²SCAN+rVV10": 8, "rev-vdW-DF2": 8, "optB88-vdW": 8, "RPBE": 7}}, "values": [{"quantity": "the energy of adding the first molecule", "eV": {"r²SCAN+rVV10": -2.73, "rev-vdW-DF2": -2.45, "optB88-vdW": -2.58, "RPBE": -0.76}, "agreement": "The slab's 3 methods with dispersion agree on the sign, and span 0.28 eV, or 10% of r²SCAN+rVV10's value. RPBE, without dispersion, has the same sign as r²SCAN+rVV10."}, {"quantity": "the mean energy of adding a molecule, up to the full layer", "eV": {"r²SCAN+rVV10": -2.66, "rev-vdW-DF2": -2.39, "optB88-vdW": -2.64, "RPBE": -0.33}, "agreement": "The slab's 3 methods with dispersion agree on the sign, and span 0.27 eV, or 10% of r²SCAN+rVV10's value. RPBE, without dispersion, has the same sign as r²SCAN+rVV10."}], "notes": ["On a 3×3 mesh of k-points, r²SCAN+rVV10 moves the first molecule's energy by +0.00 eV (0%).", "On a 3×3 mesh of k-points, r²SCAN+rVV10 moves the full layer's mean energy by +0.00 eV (0%).", "optB88-vdW's values are less sure, since the program warned of the cell with 7 molecules, the cell with 8 molecules, the cell with 9 molecules and the layer with a hole (density in vacuum).", "rev-vdW-DF2's values are less sure, since the program warned of the cell with 7 molecules, the cell with 8 molecules, the cell with 9 molecules and the layer with a hole (density in vacuum).", "RPBE's values are less sure, since the program warned of the cell with 8 molecules and the cell with 9 molecules (density in vacuum)."], "structure": {"about": "The full layer as r²SCAN+rVV10 relaxed it, in Å, without the hydrogens on carbon. The vacuum lies along +z.", "cell_in_the_plane": [[12.96, 0.0], [-6.1, 11.86]], "molecules": ["Si 5.66 -0.46 15.44; C 5.43 1.08 20.76; C 4.89 0.23 19.62; C 5.63 0.42 18.30; C 5.07 -0.48 17.20; O 4.77 -1.56 14.70; O 7.26 -0.76 15.07; H 7.78 0.09 15.08; O 5.36 1.09 14.85; H 6.15 1.68 14.96", "Si 5.32 5.32 15.38; C 5.14 7.03 20.60; C 5.57 5.96 19.61; C 5.09 6.22 18.19; C 5.49 5.11 17.22; O 5.59 3.86 14.74; O 6.22 6.56 14.84; H 7.67 6.80 15.05; O 3.76 5.81 14.92; H 3.69 6.76 15.14", "Si 5.56 10.72 15.38; C 5.95 13.66 19.89; C 5.23 12.51 19.20; C 5.74 12.26 17.78; C 5.27 10.91 17.21; O 4.20 11.15 14.67; O 6.23 9.26 14.88; H 5.94 8.33 15.07; O 6.77 11.73 14.84; H 7.73 11.63 15.05", "Si 2.16 2.02 15.39; C 2.10 4.56 20.20; C 2.56 3.36 19.39; C 2.01 3.33 17.97; C 2.42 2.05 17.23; O 2.42 0.57 14.76; O 3.16 3.18 14.77; H 4.15 3.23 14.93; O 0.67 2.63 14.93; H 0.64 3.61 15.08", "Si -0.86 5.83 15.45; C -1.00 7.47 20.71; C -1.58 6.59 19.61; C -0.66 6.53 18.39; C -1.19 5.63 17.27; O -1.86 4.79 14.75; O 0.68 5.27 14.98; H 1.44 5.64 15.46; O -1.01 7.34 14.87; H 0.20 7.99 14.99", "Si -3.93 8.41 15.94; C -4.61 8.83 20.62; C -5.17 9.88 19.67; C -4.57 9.79 18.26; C -5.01 8.58 17.44; O -4.31 7.11 14.99; O -2.49 8.29 16.68; H -1.78 8.11 16.00; O -3.81 9.71 14.91; H -2.89 10.12 14.99", "Si 8.91 2.68 15.44; C 8.82 4.12 20.78; C 8.34 3.22 19.65; C 9.04 3.47 18.32; C 8.56 2.49 17.25; O 7.93 1.66 14.71; O 10.48 2.34 14.97; H 11.01 3.17 15.02; O 8.56 4.23 14.93; H 9.36 4.81 15.01", "Si 2.07 8.30 16.31; C 2.87 9.90 21.40; C 2.18 10.20 20.08; C 2.44 9.15 19.00; C 1.73 9.49 17.69; O 1.21 8.34 14.94; O 1.94 6.76 16.92; H 1.35 6.64 17.67; O 3.65 8.38 15.83; H 4.26 8.27 16.58"], "atoms_of_the_face_that_they_are_bonded_to": "Mo 6.14 6.51 12.64; Mo 4.17 11.32 12.66; Mo 3.47 5.93 12.64; Mo 7.98 1.62 12.61; Mo 1.47 10.80 12.63; Mo 1.21 8.12 12.64; Mo 0.82 5.38 12.60; Mo 5.73 3.80 12.65; Mo 5.30 1.08 12.57; Mo -1.19 10.21 12.64; Mo -1.46 7.51 12.67; Mo -1.89 4.83 12.63; Mo 3.06 3.23 12.56; Mo 2.62 0.53 12.67; Mo -3.83 9.70 12.63; Mo 8.80 7.03 12.65; Mo 8.39 4.31 12.61; Mo 0.38 2.67 12.62; Mo -0.02 0.01 12.60; Mo 6.47 9.18 12.59; Mo 10.65 2.14 12.62"}, "notes_on_the_results": {"doubts": ["The program warned of the cell with 8 molecules (density in vacuum).", "The program warned of the cell with 9 molecules (density in vacuum).", "In the layer with a hole other bonds changed as DFT relaxed it (1 O–H parted), which its energy includes."]}, "run_times": ["search for a layer's packing with the learned potential PET-MAD and D3(BJ), 9 runs (107 to 259 atoms): 382 to 1,843 s each on 32 vCPUs (AMD EPYC).", "r²SCAN+rVV10 relaxation, with the learned potential PET-MAD choosing the steps, 3 runs (88 to 221 atoms): 124 to 2,211 s each on 16 vCPUs (AMD EPYC, Intel Xeon).", "r²SCAN+rVV10 single point, with a search for lower electronic states, 12 runs (88 to 259 atoms): 1,114 to 4,492 s each on 16 vCPUs (AMD EPYC, Intel Xeon).", "anneals by molecular dynamics, and relaxations with a learned potential, and not DFT, 9 runs (107 to 259 atoms): 101 to 217 s each on one shared H100.", "r²SCAN+rVV10 start of a relaxation, with the learned potential PET-MAD choosing the steps, 45 runs (107 to 259 atoms): 185 to 1,941 s each on 16 vCPUs (AMD EPYC, Intel Xeon).", "r²SCAN+rVV10 relaxation of a molecule in the DFT code, with the learned potential PET-MAD choosing the steps, 2 runs (2 to 20 atoms): 11 to 125 s each on 8 vCPUs (AMD EPYC, Intel Xeon).", "r²SCAN+rVV10 single point of a molecule in the DFT code, with a search for lower electronic states, 2 runs (2 to 20 atoms): 20 to 53 s each on 8 vCPUs (AMD EPYC).", "search for a layer's weakest molecule with the learned potential PET-MAD and D3(BJ) (240 atoms): 257 s on 16 vCPUs (AMD EPYC).", "rev-vdW-DF2 single point, with a search for lower electronic states, 11 runs (88 to 259 atoms): 695 to 1,708 s each on 16 vCPUs (AMD EPYC, Intel Xeon).", "optB88-vdW single point, with a search for lower electronic states, 11 runs (88 to 259 atoms): 477 to 1,607 s each on 16 vCPUs (AMD EPYC, Intel Xeon).", "RPBE single point, with a search for lower electronic states, 11 runs (88 to 259 atoms): 535 to 2,941 s each on 16 vCPUs (AMD EPYC, Intel Xeon).", "rev-vdW-DF2 single point of a molecule in the DFT code, with a search for lower electronic states, 2 runs (2 to 20 atoms): 18 to 62 s each on 8 vCPUs (AMD EPYC, Intel Xeon).", "optB88-vdW single point of a molecule in the DFT code, with a search for lower electronic states, 2 runs (2 to 20 atoms): 16 to 60 s each on 8 vCPUs (AMD EPYC, Intel Xeon).", "RPBE single point of a molecule in the DFT code, with a search for lower electronic states, 2 runs (2 to 20 atoms): 9 to 45 s each on 8 vCPUs (AMD EPYC, Intel Xeon).", "r²SCAN+rVV10 single point, with a search for lower electronic states, 3 runs (88 to 240 atoms): 790 to 1,668 s each on 32 vCPUs (AMD EPYC, Intel Xeon)."]}